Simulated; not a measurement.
{"formula": "LiGaSiF6", "space_group": "P312", "property": "Bader charges", "method": {"name": "r²SCAN, with Bader's analysis of the density", "program": "our DFT code", "known_error": "In our tests on over 100 crystals, our DFT code's and VASP's mean charges of an element differed by 0.01 e in the median, and by about 0.3 e at most, in perchlorates, where our DFT code's match a calculation with all the electrons."}, "notes": ["A Bader charge is not an oxidation state: in a salt it's usually smaller, and in an alloy it also counts how the atoms share the space.", "Our own script averages the atoms' charges, and gives any maximum of the density on a bond between two like atoms of a non-metal or metalloid to those atoms.", "The remaining notes are on the crystal's structure and ground state.", "The gap of a halide in r²SCAN is typically 25 to 35% too narrow, by our tests."], "values": {"mean_charges_e": {"Li": 0.92, "Ga": 0.96, "Si": 3.41, "F": -0.88}, "mean_basin_volumes_Å3": {"Li": 2.9, "Ga": 24.2, "Si": 2.3, "F": 14.7}}, "structure": {"cell": {"a": 4.981, "c": 5.63}, "sites": [["Li", "1a", 0, 0, 0], ["Ga", "1d", "1/3", "2/3", 0.5], ["Si", "1e", "2/3", "1/3", 0], ["F", "6l", 0.3797, 0.0621, 0.8273]], "relaxed_in": "r²SCAN", "starting_structure": "a calculated one from the Alexandria database"}, "ground_state": {"method": "r²SCAN", "program": "our DFT code", "energy_above_hull_meV_per_atom": 73, "magnetic_order": "none"}, "notes_on_the_results": {"notes": ["The basins leave out 3% of the cell, where the density is under 0.001 electrons per bohr³."]}, "run_times": {"this_property": ["Our DFT code, r²SCAN single point with Bader charges (9 atoms, 448 k-points): 20 s on 4 vCPUs (Intel Xeon)."]}}